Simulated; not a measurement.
{"formula": "C12H12ClNO3", "space_group": "P-1", "property": "effective masses", "method": {"name": "r²SCAN+rVV10 without spin–orbit coupling or phonons, as the bare bands' conductivity masses, averaged over each edge's carriers at 300 K", "program": "The DFT code and BoltzTraP2 26.3.1"}, "notes": ["A carrier's mass is the harmonic mean over directions.", "The distance to the next band is the least at one k-point, among the states within 0.1 eV of the edge.", "Values are capped at 50 mₑ. A heavier mass is only rough, and the interpolation's noise can make it far too light.", "Coordinates of k are in the reciprocal axes of the conventional cell.", "The remaining notes are on the crystal's structure and ground state.", "In a crystal of molecules, the gap in r²SCAN+rVV10 was typically 35 to 45% narrower than by G₀W₀ in our tests."], "values": {"electron_mass_mₑ": 3.4, "electron_masses_by_direction_mₑ": {"at 7° from the normal to the ab plane": 1.6, "at 6° from b": 5.3, "at 3° from the normal to the bc plane": 22}, "electron_density_of_states_mass_mₑ": 4.7, "effective_density_of_conduction_states_at_300_K_per_cm3": 2.5e+20, "conduction_bottom_at": "zone-boundary point k = (0, 0.5, −0.5)", "distance_to_the_next_conduction_band_eV": 0.36, "hole_mass_mₑ": 3.7, "hole_masses_by_direction_mₑ": {"at 7° from the normal to the ab plane": 1.5, "at 4° from b": 7.8, "at 4° from the normal to the bc plane": "over 50"}, "hole_density_of_states_mass_mₑ": 7.5, "effective_density_of_valence_states_at_300_K_per_cm3": 5.2e+20, "valence_top_at": "zone-boundary point k = (0, 0.5, −0.5)", "distance_to_the_next_valence_band_eV": 0.11}, "structure": {"cell": {"a": 6.141, "b": 6.883, "c": 14.126, "alpha": 106.61, "beta": 92.55, "gamma": 102.85}, "sites": [["C", "2i", -0.006, 0.2405, 0.1589], ["C", "2i", 0.0907, 0.7628, 0.9403], ["C", "2i", 0.0732, 0.7648, 0.5031], ["C", "2i", 0.1212, 0.2708, 0.6873], ["C", "2i", 0.1336, 0.776, 0.7672], ["C", "2i", 0.1117, 0.7942, 0.3377], ["C", "2i", 0.1603, 0.3029, 0.5219], ["C", "2i", 0.1892, 0.791, 0.6016], ["C", "2i", 0.2073, 0.8111, 0.4313], ["C", "2i", 0.228, 0.2819, 0.7864], ["C", "2i", 0.2544, 0.3217, 0.6159], ["C", "2i", 0.4058, 0.7571, 0.0395], ["H", "2i", 0.1061, 0.2212, 0.831], ["H", "2i", 0.1158, 0.2484, 0.3385], ["H", "2i", 0.219, 0.8362, 0.284], ["H", "2i", 0.2733, 0.3426, 0.4697], ["H", "2i", 0.3136, 0.7972, 0.7789], ["H", "2i", 0.3125, 0.4427, 0.829], ["H", "2i", 0.323, 0.6055, 0.0471], ["H", "2i", 0.3572, 0.1932, 0.7765], ["H", "2i", 0.3821, 0.8824, 0.1026], ["H", "2i", 0.3875, 0.8659, 0.4506], ["H", "2i", 0.4353, 0.3759, 0.6348], ["H", "2i", 0.4166, 0.2307, 0.9679], ["O", "2i", 0.026, 0.25, -0.0065], ["O", "2i", 0.3124, 0.7778, 0.9485], ["O", "2i", 0.3938, 0.8298, 0.6197], ["N", "2i", 0.0515, 0.7686, 0.6751], ["Cl", "2i", 0.2811, 0.2739, 0.1794]], "relaxed_in": "r²SCAN+rVV10", "starting_structure": "a measured one from the Crystallography Open Database"}, "ground_state": {"method": "r²SCAN+rVV10", "program": "dft", "energy_above_hull_meV_per_atom": 240, "magnetic_order": "none"}, "notes_on_the_results": {"notes": ["Holes, whose edge lies at the zone-boundary point k = (0, 0.5, −0.5): 1.48 mₑ at 7° from the normal to the ab plane, 7.85 at 4° from b and 87 at 4° from the normal to the bc plane, with a harmonic mean of 3.68. Their density-of-states mass, with all bands and valleys, is 7.53 mₑ. At the edge's own wavevector, the next band lies 0.28 eV lower. Among the states within 0.1 eV of the edge, that vertical distance falls to about 0.11 eV.", "The remaining notes are on the crystal's structure and ground state.", "Its volume ends 9% smaller than in the measured structure from which it began. The calculation leaves out thermal and zero-point expansion."], "on_the_method": {"known_error": "We have no test on crystals of molecules or on bands as narrow as its electrons' and holes', whose masses depend strongly on the functional, and whose real carriers often hop as small polarons."}}, "run_times": {"this_property": ["r²SCAN+rVV10 single point with band energies, 6 runs (58 atoms, 24 k-points): from 7 s (bands at 1 k-point) to 57 s (bands at 267 k-points) on 16 vCPUs, summing to 3.5 min.", "BoltzTraP2, band interpolation and Boltzmann transport (58 atoms, 4 bands, 593 irreducible k-points): 10 s on 4 vCPUs (AMD EPYC).", "Together these used 57 vCPU-minutes."]}}